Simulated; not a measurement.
{"formula": "Ti2Fe2Ir2InGa", "space_group": "P-4m2", "property": "orbital make-up of the electronic states", "method": {"name": "r²SCAN, with Löwdin's projections of the states", "program": "our DFT code", "known_error": "In our tests on 61 crystals, our DFT code and VASP agreed within 0.05 eV on a centre and 1 point on a share nine times in ten, but another choice of orbitals often changes a share by 10 to 60% of itself, and typically moves a centre by 0.1 eV, or by 0.3 for an early metal's d and 0.7 for a metal's p."}, "notes": ["Our DFT code projects the states on free atoms' orbitals, made orthogonal by Löwdin's method, and our own script averages over energy, so counts and shares are approximate.", "A shell's centre is the mean energy of the middle 80% of its filled states, over all its element's atoms, and its marks are the means around their 10% and 90% points. Its count includes its share of the bonds, so a formally empty shell has one too.", "Energies are from the Fermi level, and states are counted down to −12 eV, or −17 for Ti 3d, In 5s, In 5p, Ga 4s and Ga 4p. A shell may have gaps between its marks, so its centre is a mean and needn't be a level. Weight in a distant band can pull a mark far out, and the centre too.", "Densities of states are of both spins, and are converged to about 5%, except beside narrow peaks and in dips. Those at the Fermi level are averaged over about 0.1 eV, so beside a steep edge they take in its tail.", "The rest of the states lies in shells that aren't named, such as most elements' outer s, or in no orbital, as between the atoms. Most metals' empty p shells aren't projected on, so their neighbours' counts and shares take in part of that weight.", "These states are calculated without spin–orbit coupling, which would split In 5p and Ir 5d.", "The remaining notes are on the crystal's structure and ground state.", "r²SCAN puts the magnetic metals Cr, Fe and Co too low in energy beside many of their compounds, so one that has been made can seem unstable, most of all where that element is among its competing phases.", "r²SCAN can give a metal moments that are too large, or that the real one lacks, and can choose the wrong order."], "structure": {"cell": {"a": 4.373, "c": 6.115}, "sites": [["Ti", "1a", 0, 0, 0], ["Ti", "1c", 0.5, 0.5, 0.5], ["Fe", "2g", 0, 0.5, 0.262], ["Ir", "2g", 0, 0.5, 0.7324], ["In", "1b", 0.5, 0.5, 0], ["Ga", "1d", 0, 0, 0.5]], "relaxed_in": "r²SCAN", "starting_structure": "a calculated one from the Open Quantum Materials Database"}, "values": {"filled_shells": {"Ti 3d": {"electrons_per_atom": 2.9, "centre_eV": -2.28, "lower_mark_eV": -5.1, "upper_mark_eV": -0.6}, "Fe 3d": {"electrons_per_atom": 6.8, "centre_eV": -2.38, "lower_mark_eV": -4.2, "upper_mark_eV": -0.6}, "Ir 5d": {"electrons_per_atom": 8.0, "centre_eV": -3.22, "lower_mark_eV": -5.0, "upper_mark_eV": -1.5}, "In 5s": {"electrons_per_atom": 1.2, "centre_eV": -7.06, "lower_mark_eV": -8.8, "upper_mark_eV": -2.5}, "In 5p": {"electrons_per_atom": 2.7, "centre_eV": -3.59, "lower_mark_eV": -6.2, "upper_mark_eV": -0.9}, "Ga 4s": {"electrons_per_atom": 1.2, "centre_eV": -7.76, "lower_mark_eV": -9.3, "upper_mark_eV": -3.2}, "Ga 4p": {"electrons_per_atom": 2.6, "centre_eV": -3.84, "lower_mark_eV": -6.2, "upper_mark_eV": -1.0}}, "states_at_the_fermi_level_per_eV_per_atom": 0.34, "mean_states_per_eV_per_atom_in_ranges_from_the_fermi_level": {"−1.5 to 0 eV": 0.82, "−0.3 to 0 eV": 0.49, "0 to 0.3 eV": 0.47, "0 to 1.5 eV": 0.49}, "shares_at_the_fermi_level_percent": {"Fe 3d": 40, "Ti 3d": 21, "Ir 5d": 18, "Ga 4p": 6, "In 5p": 5, "Ga 4s": 1, "In 5s": 1, "the rest": 9}, "states_at_the_fermi_level_per_eV_per_atom_of_its_element": {"Ti 3d": 0.29, "Fe 3d": 0.55, "Ir 5d": 0.25, "In 5s": 0.014, "In 5p": 0.15, "Ga 4s": 0.016, "Ga 4p": 0.16}}, "ground_state": {"method": "r²SCAN", "program": "our DFT code", "energy_above_hull_meV_per_atom": 97, "magnetic_order": "antiferromagnetic"}, "notes_on_the_results": {"notes": ["Within 1.5 eV of the Fermi level the density of states, per eV and atom and averaged over about 0.1 eV, is highest (1.30) at −0.80 eV. It stays above half of that from −1.53 to −0.48 eV, which reaches beyond those 1.5 eV. Within 1.5 eV of the Fermi level it is lowest (0.22) at +1.05 eV."]}, "run_times": {"this_property": ["Our DFT code, r²SCAN single point with density of states (8 atoms, 384 k-points, 2,475-point k-mesh for the density of states, spin-polarised): 1.7 min on 16 vCPUs (AMD EPYC)."]}}